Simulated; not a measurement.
{"formula": "Ta3Ge", "space_group": "I-4", "property": "plasma frequency and Fermi velocity", "method": {"name": "r²SCAN", "program": "The DFT code and BoltzTraP2 26.3.1", "known_error": "In our tests on 28 metals, its plasma frequencies missed the measured ones by 13% in the median and were mostly too high, most of all in the magnets Fe and FeSn, at 1.7 and 2.6 times the measured."}, "notes": ["BoltzTraP2 interpolated the bands from 791 irreducible k-points. The sums over the Fermi surface are at 300 K, without spin–orbit coupling. The plasma frequency is Drude's, unscreened. All electrons are taken to have one mean free path λ, which isn't calculated. Correlations that make electrons heavier are left out.", "The remaining notes are on the crystal's structure and ground state.", "A real form can lie above another if it is made at high pressure or temperature. DFT can also misrank two forms, as r²SCAN puts rutile above anatase, and hcp Co above bcc."], "structure": {"cell": {"a": 10.353, "c": 5.158}, "sites": [["Ta", "8g", 0.0153, 0.1442, 0.2404], ["Ta", "8g", 0.084, 0.5986, 0.0206], ["Ta", "8g", 0.1893, 0.7151, 0.4904], ["Ge", "8g", 0.0271, 0.2093, 0.7366]], "relaxed_in": "r²SCAN", "starting_structure": "a calculated one from the Materials Project"}, "values": {"plasma_frequency_eV": 1.65, "rms_fermi_velocity_1e5_m_per_s": 1.76, "resistivity_times_mean_free_path_1e-16_ohm_m2": 34.4, "lowest_plasma_frequency_eV": 1.41, "highest_plasma_frequency_eV": 1.76, "resistivity_times_mean_free_path_along_best_axis_1e-16_ohm_m2": 31.5, "resistivity_times_mean_free_path_along_worst_axis_1e-16_ohm_m2": 42.2}, "ground_state": {"method": "r²SCAN", "program": "dft", "energy_above_hull_meV_per_atom": 19, "magnetic_order": "none"}, "notes_on_the_results": {"notes": ["The plasma frequency is 1.76 eV in the ab plane and 1.41 along c, with a root mean square of 1.65.", "The resistivity times λ is 31.5 × 10⁻¹⁶ Ω m² in the ab plane and 42.2 along c, with a harmonic mean of 34.4.", "The remaining notes are on the crystal's structure and ground state.", "The crystal lies 19 meV per atom above another structure of this formula, one from the Materials Project in space group P4_2/n."]}, "run_times": {"this_property": ["r²SCAN single point with band energies, 7 runs (16 atoms, 160 k-points): from 13 s (bands at 50 k-points) to 2.2 min (bands at 320 k-points) on 16 vCPUs (AMD EPYC), summing to 7.4 min.", "BoltzTraP2, band interpolation and Boltzmann transport, 4 runs (16 atoms, 7 bands): from 3 s (50 irreducible k-points) to 8 s (791 irreducible k-points) on 4 vCPUs (AMD EPYC), summing to 17 s.", "Together these used 2.0 vCPU-hours."]}}